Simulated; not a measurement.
{"formula": "Hg3Te2Cl2", "space_group": "I2_13", "property": "orbital make-up of the electronic states", "method": {"name": "r²SCAN+rVV10, with Löwdin's projections of the states", "program": "our DFT code", "known_error": "In our tests on 61 crystals, our DFT code and VASP agreed within 0.05 eV on a centre and 1 point on a share nine times in ten, but another choice of orbitals often changes a share by 10 to 60% of itself, and typically moves a centre by 0.1 eV, or by 0.3 for an early metal's d and 0.7 for a metal's p."}, "notes": ["Our DFT code projects the states on free atoms' orbitals, made orthogonal by Löwdin's method, and our own script averages over energy, so counts and shares are approximate.", "A shell's centre is the mean energy of the middle 80% of its filled states, over all its element's atoms, and its marks are the means around their 10% and 90% points. Its count includes its share of the bonds, so a formally empty shell has one too.", "Energies are from the valence-band top, and states are counted down to −17 eV. A shell may have gaps between its marks, so its centre is a mean and needn't be a level. Weight in a distant band can pull a mark far out, and the centre too.", "The shares of the highest filled and the lowest empty state are means over any states that are degenerate with them. Those within 0.3 eV can differ, since a flatter band nearby can outweigh that state.", "These states are calculated without spin–orbit coupling, which would split Hg 5d and Te 5p.", "The remaining notes are on the crystal's structure and ground state.", "The gap in r²SCAN+rVV10 is typically 20 to 30% too narrow, by our tests."], "caution": "Some of these results are doubtful; see the notes after them.", "values": {"filled_shells": {"Hg 5d": {"electrons_per_atom": 9.9, "centre_eV": -5.7, "lower_mark_eV": -6.3, "upper_mark_eV": -5.1}, "Te 5s": {"electrons_per_atom": 1.9, "centre_eV": -10.44, "lower_mark_eV": -11.2, "upper_mark_eV": -5.4}, "Te 5p": {"electrons_per_atom": 4.5, "centre_eV": -1.71, "lower_mark_eV": null, "upper_mark_eV": -0.3}, "Cl 3p": {"electrons_per_atom": 5.8, "centre_eV": -1.4, "lower_mark_eV": -3.5, "upper_mark_eV": -0.3}}, "shares_within_0.3_eV_of_the_valence_band_top_percent": {"Cl 3p": 54, "Te 5p": 32, "Hg 5d": 6, "the rest": 8}, "shares_within_0.3_eV_of_the_conduction_band_bottom_percent": {"Te 5p": 40, "Cl 3p": 3, "Hg 5d": 1, "the rest": 55}, "shares_of_the_highest_filled_state_percent": {"Cl 3p": 61, "Te 5p": 23, "Hg 5d": 6, "the rest": 9}, "shares_of_the_lowest_empty_state_percent": {"Te 5p": 38, "Cl 3p": 3, "Hg 5d": 1, "the rest": 58}}, "structure": {"cell": {"a": 9.312}, "sites": [["Hg", "12b", 0.3129, 0, 0.25], ["Te", "8a", 0.2861, 0.2861, 0.2861], ["Cl", "8a", 0.0272, 0.0272, 0.0272]], "relaxed_in": "r²SCAN+rVV10", "starting_structure": "a measured one from the Crystallography Open Database"}, "ground_state": {"method": "r²SCAN+rVV10", "program": "our DFT code", "energy_above_hull_meV_per_atom": 0, "magnetic_order": "none"}, "notes_on_the_results": {"notes": ["Part of Te 5p lies far down, among the s bands, which pull its lower mark down to −5.1 eV, so that isn't given as a value.", "The rest of the states lies in shells that aren't named, such as most elements' outer s, or in no orbital, as between the atoms. At the conduction-band bottom it is so large that the named shells are a poor description. Most metals' empty p shells aren't projected on, so their neighbours' counts and shares take in part of that weight.", "The remaining notes are on the crystal's structure and ground state.", "An estimate puts this formula's other structure higher. It rests on a stored DFT result in our DFT code's r²SCAN, shifted by a fit to the scale of our DFT code's r²SCAN+rVV10. Only the shift depends on a structure that a learned potential relaxed."]}, "run_times": {"this_property": ["Our DFT code, r²SCAN+rVV10 single point with density of states (14 atoms, 4×4×4 k-mesh, 9×9×9 k-mesh for the density of states): 36 s on 16 vCPUs (AMD EPYC)."]}}